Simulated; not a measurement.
{"formula": "MgAgGa", "space_group": "P-6m2", "property": "optical response and colour of a metal", "method": {"name": "r²SCAN", "program": "dft", "known_error": "In our tests on 21 metals, its reflectance near 633 nm missed the measured one by 4 percentage points in the median, but by 19 to 28 in copper, TiN and AuAl₂, and in an earlier test by 38 in VN."}, "notes": ["The spectrum is that of independent particles, without local fields or spin–orbit coupling. The free electrons' damping isn't calculated, but taken as 0.1 eV. The transitions between bands are smeared by 0.1 eV, and their lifetimes, which would smooth peaks and dips, are left out.", "A reflectance is a flat surface's at normal incidence, and the colour is that of its mirror reflection in daylight. They and ε are means over polarisations. The film is free-standing and has that mean ε, and the sunlight is AM1.5G. The sphere is far smaller than the wavelength, and a value for a range is a mean over photon energy. The dip is the lowest clear local minimum from 390 to 750 nm, and its place is only rough.", "r²SCAN puts the filled d bands of Ag too high, so any transitions from them begin too low, in a true metal by some tenths of an eV.", "The lowest plasmon is taken as the first energy at which ε₁ rises through zero with an ε₂ under 2, or under 5 if that zero is sharp. The strongest peak of energy loss can lie far higher. Over 8 eV ε₁ often grazes zero, so the plasmon can be many eV wide, and another zero could have counted. Its energy hasn't been tested against measurement."], "structure": {"cell": {"a": 4.504, "c": 3.079}, "sites": [["Mg", "1a", 0, 0, 0], ["Ag", "1d", "1/3", "2/3", 0.5], ["Ga", "1f", "2/3", "1/3", 0.5]], "relaxed_in": "r²SCAN", "starting_structure": "a calculated one from the Alexandria database"}, "values": {"unscreened_plasma_energy_of_free_electrons_eV": 7.23, "least_unscreened_plasma_energy_over_polarisations_eV": 6.71, "polarisation_of_plasmon_and_onset": "along c", "lowest_plasmon_eV": 10.76, "interband_onset_eV": null, "reflectance_percent": {"450 nm": 79, "550 nm": 73, "633 nm": 66, "650 nm": 64}, "permittivity_at_633_nm": {"ε1": -6.4, "ε2": 34}, "dip_in_reflectance": {"wavelength_nm": 710, "reflectance_percent": 58}, "interband_ε2": {"0.5 eV": 56, "0.75 eV": 46, "1 eV": 27, "1.25 eV": 14, "1.5 eV": 16, "2 eV": 33, "3 eV": 10, "5 eV": 2.3}, "plasmonic_quality_−ε1/ε2_at_633_nm": 0.19, "colour_CIELAB": {"L*": 88, "a*": -2, "b*": -4, "C*": 5}, "sunlight_absorbed_by_an_opaque_piece_percent": 26, "daylight_through_a_10_nm_film_percent": 13, "width_of_hyperbolic_range_eV": 0.0, "absorption_of_a_small_sphere_in_water_um2_per_um3": {"400 to 700 nm": 8.5, "700 to 1350 nm": 4.4}, "mean_interband_ε2_from_800_to_2500_nm": 30}, "ground_state": {"method": "r²SCAN", "program": "dft", "energy_above_hull_meV_per_atom": 18, "magnetic_order": "none"}, "notes_on_the_results": {"notes": ["The free electrons' plasma energy is 7.23 eV (6.7 across c and 8.2 along c). The plasmon is given for light polarised along c, where the crystal conducts best. With the transitions between bands, the lowest plasmon lies at 10.76 eV, where that polarisation's ε₁ rises through zero and ε₂, with the free electrons' part, is 0.94.", "Up to 8 eV, the mean ε₂ of the transitions between bands has a local peak of 33 at 2.0 eV. For light polarised along c, the ε₂ of the transitions between bands is already over 1 at 0.3 eV, the lowest energy that is looked at, so no onset is given. A clear window, in which it stays under 1 just above the plasmon, is looked for only where the plasmon lies under 5 eV.", "At 633 nm, by axis, ε is 3.4 + 34i across c and −26 + 34i along c. Depending on the polarisation, it reflects 61% across c and 77% along c, a contrast of 16 points.", "Between 0.5 and 5 eV, a small sphere of it in water absorbs with its most prominent peak at 1.68 eV, where its cross-section for each volume is 7.8 μm² per μm³ and ε is −10 + 15i for the polarisation that absorbs most. By 5 eV that cross-section has risen further, to 207. The sphere's plasmon needs ε₁ near −3.5 and a small ε₂.", "From 1.54 eV to 2.04 eV, ε₁ is negative for one polarisation and positive for another. But to count as hyperbolic it has to be larger in size than ε₂ in both, and no such range is 0.05 eV wide. Within that stretch it comes nearest at 1.84 eV, where ε is 5.1 + 30i across c and −8.3 + 33i along c.", "The remaining notes are on the crystal's structure and ground state.", "The crystal lies 18 meV per atom above another structure of this formula, one built by analogy with a form of MgAuGa, in space group P-62m."]}, "run_times": {"this_property": ["r²SCAN single point with independent-particle optics (3 atoms, 1,400 k-points, 40 bands, k·p interpolation between the k-points): 52 s on 4 vCPUs (Intel Xeon)."]}}